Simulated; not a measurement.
{"material": "amorphous SiO₂/largely crystalline HfO₂ with an oxide layer of 75% Dy and 25% Sr", "family": "dipole layers between amorphous silica and largely crystalline hafnia", "design": {"dopant": "Dy", "codopant": "Sr", "share": 25}, "added_cations_1e14_per_cm2": {"Dy": 5.44, "Sr": 1.81}, "method": "Learned potentials made this structure. NEP89 quenched the two films, and PET-MAD relaxed them, and then, with every mass set to 25 u, melted the middle of the stack at 5000 K, held it at 3200 K for 4.5 ps, cooled it to 1400 K in 9 ps and then to 100 K, and relaxed it. r²SCAN in our DFT code at 500 eV (PAW, Γ point, dipole correction) then relaxed it for up to 12 steps, towards 0.12 eV/Å. Atoms tagged 0 stayed where the potentials put them, and those tagged 2 moved as one body. The undoped stacks' and crystalline oxides' values were calculated beforehand in our DFT code, with the same PAW files. A threshold shift is the vacuum step of a blank, which is the same stack with a layer of HfO₂, less this stack's. The learned potential is poor for open 4f shells, so it melted Y in place of Dy, and only the DFT relaxation tells the two apart. There Dy is trivalent, with its 4f electrons held in the core, so their levels are left out of the gap.", "check_against_measurements": "This method missed its check: for six elements, differences between mean shifts were 0.32 V off, where 0.25 was allowed and predicting no change gives 0.44. That supports a large change's direction, and not its size. The other quantities are unchecked. Measured with Dy alone, in other stacks: about −0.25 V from a 1 nm cap, of which an unknown share reached the interface (Van Elshocht et al., Journal of Vacuum Science and Technology B 27, 209, 2009). Measured with Sr alone, in other stacks: the most negative of five caps of unknown dose (Kirsch et al., Applied Physics Letters, 2008), whose shifts were 0.25 to 0.6 V in size (Sivasubramani et al., VLSI Symposium 2007).", "limits": "There is no silicon channel, gate metal or fixed charge, and the layer was put at the interface by hand. The potentials have no explicit long-range electrostatics. PET-MAD's energies favour large dipoles more than r²SCAN's do, so it probably exaggerates differences between layers. The slab's free faces can set its gap. The melt's height is fixed by an assumed volume for each oxide, which the added thickness mostly repeats.", "note": "This is one small glass. Its step scatters from glass to glass by 0.6 to 1.2 V, depending on the layer, so only the mean of many is a prediction. A state's shares are as our DFT code divides it among the atoms, and another division would give other shares.", "caution": "Some of these results are doubtful; see the notes after them.", "zero_of_the_shifts": "The blank only adds HfO₂ to HfO₂, which should shift nothing, yet its vacuum step lies 0.26 ± 0.05 V from that of the stack with no layer, for an unknown cause. So the zero of these shifts is unsure by about that much, and those from the blank were mostly more negative than the measured ones.", "threshold_shift_of_all_cells_V": {"mean": -0.654, "standard_error": 0.077, "cells": 128, "mean_from_the_stack_with_no_layer": -0.39}, "r2SCAN": {"vacuum_step_hafnia_less_silica_eV": -1.645, "slab_gap_eV": 3.695, "highest_filled_state_shares": {"O": 0.95, "Si": 0.02, "Hf": 0.01, "Sr": 0.0, "Dy": 0.02}, "lowest_empty_state_shares": {"O": 0.4, "Si": 0.0, "Hf": 0.6, "Sr": 0.0, "Dy": 0.0}, "threshold_shift_V": -0.032, "largest_force_left_eV_per_angstrom": 0.076, "dopants": {"Dy": {"effective_coordination_number": 5.05, "oxygen_bond_angstrom": 2.235, "share_of_its_oxygens_on_Si": 0.63, "share_of_its_oxygens_on_Hf": 0.44}, "Sr": {"effective_coordination_number": 5.63, "oxygen_bond_angstrom": 2.566, "share_of_its_oxygens_on_Si": 0.42, "share_of_its_oxygens_on_Hf": 0.5}}, "Si_O_Si_bridges": 40, "oxygens_on_one_Si": 16, "O_O_bonds": 0}, "structure_from_the_learned_potentials": {"cell_angstrom": [10.5, 10.5, 29.0], "elements": "O O O O Si O O Si Si Si O O Si O O O O Si Si O O O O O Si Si O Si O O O O O Si Si Si O Si Si Si Si O O O O O O Si O O O O O O O O O O Si Si Si O O Si O O Si O O O Si O O O Hf O O Hf O O O Hf O O Hf O Hf Hf O O O O Hf Hf Hf O O O Hf Hf O O O O O O O Hf Hf Hf Hf O O Hf Hf O O O O Hf O O Hf Hf O Hf O Hf O O O Hf O O O O O O Hf O O O O O Sr O Sr O Dy O O Dy Dy O O O Dy O O O Dy O Dy", "tags": "0100101111100111011011101001101010000000011100100110101000010000011011102121121212222122211211122112222222111111122211111211211212121212222212111111111111111111111", "positions_angstrom": [[6.782, 2.084, 7.331], [9.256, 6.052, 10.192], [2.41, 1.189, 8.129], [6.141, 0.869, 5.092], [1.638, 6.936, 11.925], [6.708, 7.78, 6.36], [5.654, 8.111, 11.389], [10.419, 2.137, 10.8], [0.048, 5.208, 9.695], [7.214, 8.561, 12.009], [2.661, 5.027, 16.304], [4.824, 8.987, 5.212], [7.979, 6.825, 6.778], [5.866, 5.551, 12.112], [4.4, 6.065, 9.896], [3.952, 9.646, 14.113], [10.348, 5.186, 8.013], [2.313, 0.516, 9.565], [8.246, 7.177, 9.664], [9.706, 1.882, 7.734], [1.306, 1.322, 10.492], [7.518, 1.837, 14.32], [6.796, 6.474, 9.752], [5.014, 4.557, 7.528], [4.737, 2.016, 10.32], [10.426, 5.354, 6.398], [1.465, 5.712, 5.946], [0.63, 2.861, 16.822], [2.106, 9.434, 9.201], [2.702, 5.34, 8.224], [0.009, 3.642, 10.145], [10.083, 3.88, 5.841], [7.048, 10.316, 16.718], [9.359, 0.531, 8.568], [7.016, 2.098, 5.718], [4.957, 0.007, 5.82], [5.346, 5.989, 5.27], [6.513, 0.741, 8.188], [1.21, 9.049, 7.852], [5.143, 7.518, 5.88], [9.977, 2.309, 6.187], [8.176, 8.474, 10.671], [10.141, 2.133, 12.351], [1.212, 6.004, 10.585], [9.336, 6.486, 5.902], [7.905, 10.429, 8.207], [3.714, 0.649, 10.38], [2.366, 6.455, 7.097], [0.948, 1.643, 5.852], [5.099, 2.248, 11.822], [6.004, 1.308, 9.589], [7.331, 5.355, 6.967], [1.154, 6.425, 13.389], [8.602, 1.874, 5.378], [4.151, 3.395, 9.608], [1.222, 7.476, 7.642], [6.362, 3.542, 5.318], [3.753, 7.246, 6.743], [2.174, 0.802, 6.532], [5.607, 6.519, 10.844], [5.979, 4.816, 6.248], [10.334, 9.829, 8.127], [5.356, 10.391, 7.417], [4.13, 4.898, 8.845], [1.809, 9.721, 6.504], [3.309, 6.925, 12.136], [6.524, 6.228, 13.544], [3.577, 0.885, 5.712], [9.344, 1.116, 10.069], [4.102, 4.119, 14.266], [3.244, 9.319, 15.589], [8.545, 7.534, 8.098], [7.594, 5.56, 22.082], [0.513, 4.156, 17.849], [2.342, 6.679, 22.379], [2.535, 9.287, 19.374], [9.365, 1.749, 20.278], [9.344, 1.427, 22.38], [9.507, 10.145, 15.747], [7.592, 8.086, 21.89], [5.369, 6.947, 14.359], [4.092, 4.095, 23.479], [4.084, 2.838, 21.896], [5.843, 8.051, 23.842], [2.342, 1.43, 22.38], [5.815, 6.874, 20.284], [5.844, 6.677, 22.374], [4.092, 9.344, 23.477], [2.345, 5.245, 23.908], [5.068, 1.906, 15.191], [7.708, 4.492, 18.32], [0.589, 8.085, 21.892], [7.411, 8.234, 19.796], [9.055, 0.233, 17.568], [4.11, 2.792, 19.803], [5.846, 5.243, 23.902], [0.59, 2.836, 21.898], [5.525, 9.292, 19.394], [5.965, 0.409, 18.262], [5.844, 1.428, 22.378], [9.343, 2.8, 23.85], [2.34, 8.052, 23.848], [5.842, 10.492, 23.905], [2.344, 10.494, 23.906], [4.092, 0.313, 22.086], [7.592, 2.835, 21.894], [5.322, 4.357, 17.022], [9.298, 5.821, 18.331], [7.678, 3.007, 19.752], [0.46, 2.912, 19.784], [4.016, 8.009, 19.786], [2.669, 4.13, 19.325], [4.11, 6.63, 18.294], [0.592, 9.341, 23.477], [7.593, 9.34, 23.475], [9.344, 10.49, 23.907], [9.321, 5.921, 16.446], [0.695, 6.88, 18.197], [7.941, 9.946, 19.084], [3.944, 3.295, 16.041], [9.332, 7.291, 20.096], [7.593, 0.311, 22.088], [2.31, 5.641, 18.091], [5.926, 5.552, 18.471], [9.342, 8.049, 23.845], [0.729, 8.253, 19.702], [2.297, 6.865, 20.261], [7.594, 4.094, 23.475], [5.937, 1.579, 20.201], [9.342, 5.243, 23.904], [2.146, 2.4, 16.532], [0.593, 4.092, 23.481], [2.279, 1.712, 20.196], [5.842, 2.803, 23.846], [4.299, 1.699, 18.119], [0.593, 0.309, 22.087], [0.595, 5.558, 22.088], [2.342, 2.802, 23.852], [9.345, 6.677, 22.375], [4.084, 8.088, 21.892], [9.517, 4.292, 19.947], [4.092, 5.562, 22.087], [5.715, 4.111, 19.848], [0.06, 9.621, 18.444], [0.194, 7.78, 15.441], [7.646, 1.85, 18.092], [7.916, 3.781, 16.035], [1.484, 8.565, 11.808], [2.277, 0.394, 17.835], [2.776, 7.77, 15.686], [7.461, 6.979, 18.259], [3.299, 6.144, 14.326], [9.488, 1.183, 14.125], [7.151, 4.908, 14.172], [1.852, 10.103, 15.883], [4.288, 9.891, 16.755], [6.082, 0.039, 14.801], [7.087, 9.89, 12.851], [0.21, 1.705, 17.981], [10.088, 2.716, 15.636], [5.915, 3.186, 13.46], [7.632, 7.303, 12.969], [3.545, 9.105, 12.026]]}, "structure_after_r2SCAN": {"cell_angstrom": [10.5, 10.5, 29.0], "elements": "O O O O Si O O Si Si Si O O Si O O O O Si Si O O O O O Si Si O Si O O O O O Si Si Si O Si Si Si Si O O O O O O Si O O O O O O O O O O Si Si Si O O Si O O Si O O O Si O O O Hf O O Hf O O O Hf O O Hf O Hf Hf O O O O Hf Hf Hf O O O Hf Hf O O O O O O O Hf Hf Hf Hf O O Hf Hf O O O O Hf O O Hf Hf O Hf O Hf O O O Hf O O O O O O Hf O O O O O Sr O Sr O Dy O O Dy Dy O O O Dy O O O Dy O Dy", "tags": "0100101111100111011011101001101010000000011100100110101000010000011011102121121212222122211211122112222222111111122211111211211212121212222212111111111111111111111", "positions_angstrom": [[6.782, 2.084, 7.331], [9.266, 6.046, 10.19], [2.41, 1.189, 8.129], [6.141, 0.869, 5.092], [1.659, 6.922, 11.885], [6.708, 7.78, 6.36], [5.667, 8.143, 11.364], [10.429, 2.139, 10.784], [0.054, 5.202, 9.684], [7.239, 8.566, 11.97], [2.646, 4.991, 16.193], [4.824, 8.987, 5.212], [7.979, 6.825, 6.778], [5.833, 5.57, 12.077], [4.41, 6.101, 9.846], [3.957, 9.577, 14.059], [10.348, 5.186, 8.013], [2.308, 0.508, 9.555], [8.262, 7.172, 9.659], [9.706, 1.882, 7.734], [1.318, 1.32, 10.487], [7.481, 1.813, 14.273], [6.81, 6.481, 9.756], [5.014, 4.557, 7.528], [4.727, 2.006, 10.308], [10.426, 5.354, 6.398], [1.465, 5.712, 5.946], [0.593, 2.825, 16.7], [2.111, 9.426, 9.196], [2.702, 5.34, 8.224], [0.016, 3.635, 10.123], [10.083, 3.88, 5.841], [7.002, 10.262, 16.612], [9.359, 0.531, 8.568], [7.016, 2.098, 5.718], [4.957, 0.007, 5.82], [5.346, 5.989, 5.27], [6.513, 0.741, 8.188], [1.21, 9.049, 7.852], [5.143, 7.518, 5.88], [9.977, 2.309, 6.187], [8.206, 8.485, 10.644], [10.156, 2.152, 12.331], [1.228, 6.001, 10.55], [9.336, 6.486, 5.902], [7.905, 10.429, 8.207], [3.72, 0.627, 10.345], [2.366, 6.455, 7.097], [0.948, 1.643, 5.852], [5.056, 2.186, 11.822], [6.008, 1.315, 9.588], [7.331, 5.355, 6.967], [1.192, 6.394, 13.342], [8.602, 1.874, 5.378], [4.152, 3.399, 9.616], [1.222, 7.476, 7.642], [6.362, 3.542, 5.318], [3.753, 7.246, 6.743], [2.174, 0.802, 6.532], [5.597, 6.55, 10.817], [5.979, 4.816, 6.248], [10.334, 9.829, 8.127], [5.356, 10.391, 7.417], [4.13, 4.898, 8.845], [1.809, 9.721, 6.504], [3.333, 6.938, 12.074], [6.536, 6.217, 13.493], [3.577, 0.885, 5.712], [9.351, 1.111, 10.069], [4.091, 4.092, 14.186], [3.232, 9.265, 15.53], [8.545, 7.534, 8.098], [7.549, 5.519, 21.951], [0.485, 4.115, 17.732], [2.297, 6.638, 22.247], [2.494, 9.239, 19.254], [9.32, 1.699, 20.144], [9.299, 1.386, 22.248], [9.486, 10.106, 15.655], [7.547, 8.045, 21.758], [5.399, 6.938, 14.33], [4.047, 4.054, 23.347], [4.039, 2.798, 21.764], [5.797, 8.01, 23.71], [2.297, 1.389, 22.249], [5.775, 6.822, 20.158], [5.799, 6.636, 22.242], [4.046, 9.303, 23.345], [2.3, 5.204, 23.777], [5.028, 1.861, 15.088], [7.678, 4.462, 18.228], [0.544, 8.044, 21.761], [7.359, 8.193, 19.664], [9.01, 0.195, 17.463], [4.066, 2.751, 19.673], [5.8, 5.202, 23.771], [0.545, 2.795, 21.766], [5.484, 9.24, 19.289], [5.91, 0.35, 18.14], [5.798, 1.387, 22.247], [9.298, 2.759, 23.719], [2.295, 8.011, 23.717], [5.797, 10.451, 23.774], [2.298, 10.453, 23.775], [4.047, 0.272, 21.955], [7.547, 2.794, 21.763], [5.323, 4.324, 16.883], [9.255, 5.802, 18.228], [7.624, 2.961, 19.621], [0.403, 2.858, 19.656], [3.975, 7.964, 19.656], [2.685, 4.109, 19.168], [4.076, 6.587, 18.171], [0.547, 9.3, 23.346], [7.548, 9.299, 23.344], [9.298, 10.449, 23.775], [9.288, 5.886, 16.348], [0.656, 6.864, 18.069], [7.879, 9.911, 18.97], [3.917, 3.252, 15.949], [9.29, 7.249, 19.973], [7.548, 0.27, 21.957], [2.272, 5.623, 17.959], [5.89, 5.515, 18.349], [9.297, 8.008, 23.713], [0.692, 8.22, 19.575], [2.256, 6.82, 20.133], [7.549, 4.053, 23.344], [5.892, 1.531, 20.073], [9.297, 5.202, 23.773], [2.107, 2.363, 16.424], [0.548, 4.051, 23.35], [2.229, 1.681, 20.062], [5.796, 2.762, 23.715], [4.251, 1.676, 17.99], [0.548, 0.268, 21.956], [0.55, 5.517, 21.957], [2.296, 2.762, 23.72], [9.3, 6.636, 22.244], [4.039, 8.047, 21.761], [9.485, 4.251, 19.836], [4.047, 5.521, 21.956], [5.67, 4.063, 19.713], [0.024, 9.612, 18.356], [0.169, 7.728, 15.319], [7.601, 1.821, 17.961], [7.906, 3.757, 15.949], [1.49, 8.55, 11.782], [2.223, 0.365, 17.732], [2.765, 7.719, 15.651], [7.411, 6.95, 18.125], [3.331, 6.129, 14.256], [9.43, 1.137, 14.035], [7.178, 4.886, 14.074], [1.843, 10.065, 15.776], [4.251, 9.847, 16.709], [6.062, 0.014, 14.702], [7.165, 9.9, 12.811], [0.152, 1.672, 17.847], [10.061, 2.687, 15.503], [5.905, 3.171, 13.412], [7.642, 7.292, 12.913], [3.54, 9.122, 11.97]]}, "notes_on_the_results": {"known_limit": "Where our DFT code holds a lanthanide's 4f shell in the core, it uses pslibrary's PAW files with an added f projector. That projector was set by agreement with VASP, so a repeat in VASP isn't wholly independent. "}, "run_times": ["melt and quench of 2 cells with the learned potential PET-MAD, 64 runs (163 atoms): 3,008 to 5,317 s each on 4 vCPUs (AMD EPYC, Intel Xeon).", "r²SCAN relaxation in our DFT code, 128 runs (163 atoms): 132 to 800 s each on 16 vCPUs (AMD EPYC, Intel Xeon).", "HSE06 single point in our DFT code, 4 runs (163 atoms): 485 to 1,202 s each on 16 vCPUs (AMD EPYC, Intel Xeon)."]}